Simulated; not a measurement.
{"formula": "LaYPtZn", "space_group": "Amm2", "property": "Bader charges", "method": {"name": "r²SCAN, with Bader's analysis of the density", "program": "our DFT code", "known_error": "In our tests on over 100 crystals, our DFT code's and VASP's mean charges of an element differed by 0.01 e in the median, and by about 0.3 e at most, in perchlorates, where our DFT code's match a calculation with all the electrons."}, "notes": ["A Bader charge is not an oxidation state: in a salt it's usually smaller, and in an alloy it also counts how the atoms share the space.", "Our own script averages the atoms' charges, and gives any maximum of the density on a bond between two like atoms of a non-metal or metalloid to those atoms.", "Electrons between the atoms, as in an electride, count as an atom's unless the density has a maximum there.", "The values leave out spin–orbit coupling."], "structure": {"cell": {"a": 4.529, "b": 4.003, "c": 10.822}, "sites": [["La", "2a", 0, 0, 0], ["Y", "2b", 0.5, 0, 0.2793], ["Pt", "2a", 0, 0, 0.7173], ["Zn", "2b", 0.5, 0, 0.5734]], "relaxed_in": "r²SCAN", "starting_structure": "a calculated one from the Alexandria database"}, "values": {"mean_charges_e": {"La": 1.31, "Y": 1.62, "Pt": -1.99, "Zn": -0.94}, "mean_basin_volumes_Å3": {"La": 24.0, "Y": 17.7, "Pt": 32.3, "Zn": 24.1}}, "ground_state": {"method": "r²SCAN", "program": "our DFT code", "energy_above_hull_meV_per_atom": 60, "magnetic_order": "none"}, "run_times": {"this_property": ["Our DFT code, r²SCAN single point with Bader charges (4 atoms, 2,160 k-points): 92 s on 4 vCPUs (Intel Xeon)."]}}